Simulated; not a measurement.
{"formula": "BaSi7N10", "space_group": "Pc", "property": "point defect", "of": {"defect": "Al on Si's site", "site": ["Si", "2a", 0.1103, 0.3759, 0.3648]}, "method": {"name": "r²SCAN supercell at one k-point, searched from several starting structures in PBEsol, corrected for its size, and set against HSE06's band edges", "program": "VASP 6.6.1, with our DFT code for the band edges and the permittivity, and pydefect 0.10.1 for the correction", "known_error": "Twenty-four acceptors' levels were 0.26 eV from measured ones on average, and mostly too deep, and localised holes were up to 0.8 eV too deep; formation energies were 0.5 eV off for Schottky and Frenkel pairs, nearly all in halides, and a like calculation of neutral oxygen vacancies was 0.8 eV off."}, "notes": ["The remaining notes are on the crystal's structure and ground state.", "The gap in r²SCAN is typically 20 to 30% too narrow, by our tests."], "caution": "Some of these results are doubtful; see the notes after them.", "structure": {"cell": {"a": 6.873, "b": 6.718, "c": 9.626, "beta": 106.22}, "sites": [["Ba", "2a", 0.0003, 0.0947, 0.0009], ["Si", "2a", 0.1103, 0.3759, 0.3648], ["Si", "2a", 0.2932, 0.3655, 0.6798], ["Si", "2a", 0.4202, 0.0269, 0.3442], ["Si", "2a", 0.476, 0.3713, 0.9851], ["Si", "2a", 0.603, 0.0276, 0.6563], ["Si", "2a", 0.6635, 0.3814, 0.2888], ["Si", "2a", 0.8508, 0.3939, 0.5996], ["N", "2a", 0.0718, 0.3885, 0.5407], ["N", "2a", 0.2154, 0.159, 0.3417], ["N", "2a", 0.2559, 0.4156, 0.8487], ["N", "2a", 0.3913, 0.1324, 0.6963], ["N", "2a", 0.4616, 0.4629, 0.1487], ["N", "2a", 0.5137, 0.1171, 0.0003], ["N", "2a", 0.6379, 0.1307, 0.307], ["N", "2a", 0.6744, 0.4996, 0.9486], ["N", "2a", 0.8009, 0.1678, 0.6546], ["N", "2a", 0.881, 0.4223, 0.2352]], "relaxed_in": "r²SCAN", "starting_structure": "a calculated one from the Materials Project"}, "values": {"host_band_gap_eV": 5.27, "stable_charges": [0, -1], "further_charges_may_be_stable": true, "transition_levels": [{"charges": "0/-1", "above_valence_band_eV": 1.25, "below_conduction_band_eV": 4.02, "kind": "hole localised at the defect"}], "formation_energy_with_fermi_level_at_valence_band_top_eV": {"0": 1.73, "-1": 2.98}, "formation_energy_with_fermi_level_in_mid_gap_eV": 0.35, "growth_for_these_energies": {"favours_the_defect": "most", "chemical_potentials_from_elements_at_0_K_eV": {"Al": -2.23, "Si": -1.71}, "in_equilibrium_with": ["N₂ gas at 1000 K and 1 bar", "solid Ba₂Si₅N₈ from the Materials Project", "solid AlN from the Materials Project"]}, "unpaired_electrons": {"0": 1, "-1": 0}, "capture_of_a_carrier": {"charge_before": 0, "captures": "electron", "zero_phonon_line_eV": 4.02, "relaxation_energy_eV": 0.89, "mean_phonon_energy_meV": 76, "huang_rhys_factor": null, "classical_barrier_to_nonradiative_capture_eV": 2.75, "emission_peak_if_radiative_eV": 3.13, "emission_width_at_300_K_eV": 0.65}}, "ground_state": {"method": "r²SCAN", "program": "our DFT code", "energy_above_hull_meV_per_atom": 0, "magnetic_order": "none"}, "notes_on_the_results": {"notes": ["Charges from +1 to −1 were calculated, in a supercell of 72 atoms whose images lie 9.6 Å apart. There, at one mean-value k-point, away from Γ, VASP relaxed ten defect structures with PBEsol, and then, with r²SCAN, the best at each charge that the defect held. A relaxation stops, often at its first step in the second functional, once it is predicted to gain under 4 meV more in the first or 8 meV in the second, and that gain is counted. One that runs out of steps may have up to 50 meV left. The size correction (after Kumagai and Oba) uses a static permittivity of 10.6 to 13.8 by axis. Of three sites it is on the one that is lowest at a charge of −1, by 0.08 and 0.12 eV in PBEsol. Its other charges were started only there, and on another site its levels may differ. Of the seven sites that Si has, only three were calculated.", "Aligned by the mean electrostatic potential, HSE06's valence-band top lies 0.64 eV below r²SCAN's, and its conduction-band bottom 0.17 eV above r²SCAN's, whose gap is 4.46 eV with the supercell's settings. Unless it is said below, a deep level stays put while those edges move, so its depth changes by that edge's shift.", "At the level (0/−1) the hole is localised on a single N (one with 1 Al, 2 Ba and 1 Si neighbours). Its energy is taken from the orbital that it empties, in the distorted cell with that orbital filled, since r²SCAN would spread it out, and moves with the valence-band top from r²SCAN to HSE06. It isn't known whether the defect can turn positive, since no starting structure put a second hole into the first one's distortion.", "At a charge of −1, it has 4 N at 1.77 to 1.88 Å, where Si had 4 N at 1.67 to 1.79 Å. At a charge of 0 the defect has the localised hole. 74% of its orbital is on one N, with 6% on another N nearby. The first N's bond to Si, of 1.64 Å, lengthens by 0.05 Å, its bond to Al, of 1.77 Å, lengthens by 0.07 Å, and its 2 bonds to Ba, of 2.84 to 3.03 Å, lengthen by between 0.10 and 0.52 Å. The N moves 0.26 Å relative to those neighbours.", "At a charge of 0 the defect can capture an electron from the conduction-band bottom, which frees 4.02 eV. The atoms then move, by 4.7 amu^½ Å in mass-weighted distance, and give 0.89 eV to phonons, so the emission peaks at 3.13 eV. Of that relaxation, 0.31 eV is the correction for the cell's size, mostly for the ions' polarisation beyond it. The motion and its forces are only those within the cell. By the forces that set off that motion, the phonons' mean energy is 76 meV, and so the Huang–Rhys factor is 12. That makes the band 0.61 eV wide at half its height in the cold, and 0.65 eV at 300 K. The two states' parabolas cross 2.7 eV up, which is the classical barrier to capture without light. Any error in HSE06's gap passes into these energies. Stiff modes rule the phonons' mean energy, and far softer ones the atoms' motion, so that Huang–Rhys factor can't be trusted. The electron is taken from its band's edge, though by this method it first traps itself in this crystal, by perhaps 0.46 eV, which would lower the zero-phonon line by as much. In our tests in GaN, this method's emission peaks were 0.15 to 0.9 eV too low.", "By this method a hole also traps itself in the perfect crystal, by 0.48 eV, so no more than the rest of its depth binds it to the defect.", "N₂ is taken as no richer than at 1000 K and 1 bar, and all else is at 0 K. With the Fermi level less than 2.29 eV below the conduction-band bottom its energy is below zero, so it would form until it had pushed the Fermi level back.", "Only the nearest neighbours are listed, so longer bonds may be left out. HSE06 often makes so wide a gap too narrow, by a few tenths of an eV or, in the widest, by over 2 eV, so levels may lie further from one edge or both than is given, and one just inside the true gap may be missed. The edges' error also passes into the formation energies of charged states, and of those with a shallow or localised carrier."]}, "run_times": {"this_property": ["Our DFT code, r²SCAN single point (36 atoms, 24 k-points): 26 s on 4 vCPUs (AMD EPYC).", "Our DFT code, HSE06 single point with band energies (36 atoms, 12 k-points, bands at 1 k-point): 98 s on 16 vCPUs (AMD EPYC).", "Our DFT code, r²SCAN single point with band energies (36 atoms, 48 k-points, bands at 4 k-points): 15 s on 16 vCPUs (AMD EPYC).", "Our DFT code, r²SCAN DFPT Γ-point phonons, permittivity and Born charges with their ground state (36 atoms, 24 k-points, further k-points of its own for the field's response): 1.8 min on 16 vCPUs (AMD EPYC).", "pydefect, finite-size charge corrections, 13 runs: 2 to 5 s each on 4 vCPUs (AMD EPYC), summing to 41 s.", "Its runs, timed or not, include those on the perfect crystal, and any on an element, but not those behind its hull of competing phases."]}}